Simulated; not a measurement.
{"formula": "Mn2CrO5", "space_group": "P-1", "property": "magnetic ground state among collinear orders", "method": {"name": "r²SCAN", "program": "dft", "known_error": "On insulators without a U in our tests, it told rightly whether a magnet has a net moment or is an antiferromagnet in 124 of 135, missed measured ordered moments by 0.4 μB on average, and gave an order to 9 of 22 that really have none. Its competing phases and elements may have used any of our builds. Put on one zero, their energies agreed within 0.13 meV per atom in nine of ten, but about one magnetic run in fifty ended in another state."}, "notes": ["The moments are spins alone, and a site's is that within a sphere whose radius is about 0.4 of its atom's shortest bond.", "A label such as Mn1 counts that element's sites, in the structure's order."], "caution": "Some of these results are doubtful; see the notes after them.", "values": {"magnetic_order": "ferrimagnetic", "kind_of_order_is_decided_in_this_method": false, "net_moment_μB_per_formula_unit": 4.0, "magnetisation_T": 0.59, "site_moments_μB": {"Mn1": 3.13, "Mn2": -2.17, "Cr2": 2.33, "Cr1": 2.35, "O5": 0.05, "O4": -0.05}, "list_of_orders": [{"order": "spins opposed in all of the Mn–Mn pairs at 2.67 Å, half of the Cr–Mn pairs at 2.89 Å, all of the Mn–Mn pairs at 3.09 Å, half of the Cr–Mn pairs at 3.69 Å and half at 3.72 Å", "energy_meV_per_magnetic_atom": -0.5}, {"order": "parallel spins", "energy_meV_per_magnetic_atom": 0}, {"order": "Cr opposed to Mn (spins opposed in none of the Mn–Mn pairs at 2.67 Å, all of the Cr–Mn pairs at 2.89 Å, none of the Mn–Mn pairs at 3.09 Å, all of the Cr–Mn pairs at 3.69 Å and all at 3.72 Å)", "energy_meV_per_magnetic_atom": 6.8}]}, "structure": {"cell": {"a": 4.952, "b": 5.368, "c": 7.136, "alpha": 108.9, "beta": 91.69, "gamma": 116.31}, "sites": [["Mn", "2i", 0.3713, 0.7307, 0.2843], ["Mn", "2i", 0.378, 0.7674, 0.7896], ["Cr", "1a", 0, 0, 0], ["Cr", "1b", 0, 0, 0.5], ["O", "2i", 0.0135, 0.3746, 0.1603], ["O", "2i", 0.1977, 0.9928, 0.2495], ["O", "2i", 0.2701, 0.8583, 0.5741], ["O", "2i", 0.3477, 0.4012, 0.6573], ["O", "2i", 0.4243, 0.1702, 0.9578]], "relaxed_in": "r²SCAN", "starting_structure": "a calculated one from the Open Quantum Materials Database"}, "ground_state": {"method": "r²SCAN", "program": "dft", "energy_above_hull_meV_per_atom": 34}, "notes_on_the_results": {"notes": ["As its structure relaxed, its spins took another pattern, or gathered on other atoms, than in any order that was first compared. In most such crystals with a gap, another of our runs found a state with parallel spins that lay nearly as low, or lower. So its lead over parallel spins may not measure their coupling, and the kind of order isn't decided.", "By their coarse meshes of k-points, the list's energies can be several meV off.", "The crystal's relaxation began in space group C2/c with 16 atoms in the primitive cell, and didn't keep that symmetry.", "Spins are opposed in all of the Mn1–Mn2 pairs at 2.66 Å and in all of the Cr1–Mn2 pairs at 2.89 Å.", "This is the lowest state found from 25 collinear starts. The list's distances and energies, per Mn or Cr atom, are from rougher runs with fewer k-points, on one structure close to the final one. The order that ends lowest has all of Mn–Mn at 2.67 Å, half of Cr–Mn at 2.89 Å, none of Mn–Mn at 3.09 Å, half of Cr–Mn at 3.69 Å and half at 3.72 Å opposed. With the two compared states relaxed and with the full k-points, this state lies 49 meV per Mn or Cr atom below parallel spins. The order that is lowest in the list ends 55 meV per Mn or Cr atom above this one. The list leaves out further states, from +6.9 up.", "This order ends lower than any in the list, after a relaxation that strains the crystal by up to 1.8% and shifts atoms by up to 0.11 Å.", "This order would keep the crystal's symmetry, but gains by a distortion that changes it, to which another order led.", "Without a U, the gap in r²SCAN of a compound with moments on an open d shell can be several times too narrow."]}}